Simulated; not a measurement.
{"formula": "Li4PtGaO6", "space_group": "C2", "property": "magnetic ground state among collinear orders", "method": {"name": "r²SCAN", "program": "dft", "known_error": "On oxides and halides that come out as metals without a U in our tests, it told rightly whether a magnet has a net moment or is an antiferromagnet in 25 of 44, and gave moments to 32 of 38 that have no magnetic order. Its competing phases and elements may have used any of our builds. Put on one zero, their energies agreed within 0.13 meV per atom in nine of ten, but about one magnetic run in fifty ended in another state."}, "notes": ["The moments are spins alone, and a site's is that within a sphere whose radius is about 0.4 of its atom's shortest bond.", "A label such as O1 counts that element's sites, in the structure's order.", "The values with spin–orbit coupling rest on a further run, with no atom moved and the spins started along c. All the others leave it out.", "Without a U, r²SCAN can turn an insulating oxide or halide with moments into a metal.", "The magnetic orders were compared without spin–orbit coupling, which is strong on Pt, and can change which is lowest.", "r²SCAN can give a metal moments that are too large, or that the real one lacks, and can choose the wrong order."], "caution": "Some of these results are doubtful; see the notes after them.", "structure": {"cell": {"a": 5.099, "b": 8.821, "c": 5.055, "beta": 109.93}, "sites": [["Li", "2a", 0, 0, 0], ["Li", "2a", 0, 0.3185, 0], ["Li", "2a", 0, 0.6554, 0], ["Li", "2b", 0, 0.1589, 0.5], ["Pt", "2b", 0, 0.4916, 0.5], ["Ga", "2b", 0, 0.8254, 0.5], ["O", "4c", 0.2278, 0.6588, 0.7336], ["O", "4c", 0.2471, 0.8342, 0.2687], ["O", "4c", 0.2468, 0.4838, 0.269]], "relaxed_in": "r²SCAN", "starting_structure": "a calculated one from the Open Quantum Materials Database"}, "values": {"magnetic_order": "ferromagnetic", "kind_of_order_is_decided_in_this_method": true, "net_moment_μB_per_formula_unit": 1.0, "magnetisation_T": 0.11, "site_moments_μB": {"Pt": 0.31, "O1": 0.08, "O2": 0.1, "O3": 0.1}, "spin_polarisation_at_fermi_level_percent": -95, "whole_band_gap_of_the_insulating_spin_eV": 3.11, "with_spin_orbit": {"sizes_of_spin_moments_μB": {"Pt": 0.24}, "net_spin_moment_μB_per_formula_unit": 0.73}, "without_it_on_the_same_k_points": {"sizes_of_spin_moments_μB": {"Pt": 0.31}, "net_spin_moment_μB_per_formula_unit": 1.0}, "list_of_orders": [{"order": "parallel spins", "energy_meV_per_magnetic_atom": 0}, {"order": "spins opposed in none of the Pt–Pt pairs at 5.06 Å and 1/3 at 5.10 Å", "energy_meV_per_magnetic_atom": 15.6}, {"order": "spins opposed in all of the Pt–Pt pairs at 5.06 Å and none at 5.10 Å", "energy_meV_per_magnetic_atom": 18.2}, {"order": "spins opposed in all of the Pt–Pt pairs at 5.06 Å and 2/3 at 5.10 Å (0.2 μB on Pt)", "energy_meV_per_magnetic_atom": 26}]}, "ground_state": {"method": "r²SCAN", "program": "dft", "energy_above_hull_meV_per_atom": 4}, "notes_on_the_results": {"notes": ["By their coarse meshes of k-points, the list's energies can be several meV off.", "The polarisation is averaged over about 0.1 eV, and is negative since it favours the minority spin.", "This is the lowest state found from eight collinear starts. The list's distances and energies, per Pt, are from rougher runs with fewer k-points, on the structure relaxed from parallel spins. With the two compared states relaxed and with the full k-points, the best other state (spins opposed in all of the pairs at 5.06 Å and none at 5.10 Å) lies 15.6 meV per Pt higher. The list leaves out further states, from +33 up.", "The ground state's Fermi level lies about 0.3 eV below a gap of about 2.7 eV, with 1 hole between them for every 12 atoms. It is a half-metal, with its gap in the majority spin.", "Spin–orbit coupling takes the ground state's density of states at the Fermi level from 0.36 to 0.44 per eV per atom."]}}